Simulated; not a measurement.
{"series": "As on O's site in different crystals", "what_changes": "the host, in order of its band gap", "about": "These values are gathered from the members' own records, and the series may have further members that aren't given here. A pair of members is compared in the methods that have both. The methods disagree on it if two put it in opposite orders, each by more than any stated margin, and it's otherwise too close to tell if one is within that margin. Signs are counted likewise. A percentage is null where the mean size is within the margin. Agreement between methods doesn't show that they're right.", "quantities": [{"quantity": "the donor level, at which it stops being positive, in eV below the conduction-band bottom", "methods_and_checks": ["Each member is one guest atom in a supercell at one k-point, corrected for the cell's size, and usually by a larger cell in r²SCAN, which in narrow gaps has four. With VASP its structures were searched for in PBEsol and relaxed in r²SCAN, with rVV10 where that is named. The hybrids HSE06 and DD-RSH-CAM, in our DFT code, start mainly from those and from each other's, and r²SCAN's levels are set against HSE06's band edges, so the three aren't independent. Spin–orbit coupling is left out. Where an element has several sites, members may be on different ones. A value that isn't settled is left out, and the members' own records have further doubts. On 104 measured levels r²SCAN was 14% of the gap off on average, which passed our mark. It missed on 3d metals on a site and in Ge. On 105 measured levels HSE06 was 13% of the gap off on average, which passed our mark. It missed on 3d metals on a site, on interstitials and in Ge. On 98 measured levels DD-RSH-CAM was 16% of the gap off on average, which passed our mark. It missed on 3d metals on a site, on interstitials, in Ge, on single acceptors, on interstitial hydrogen and on 3d metals. The tests of the method as it's run here weren't blind: the calculation, and our rules for which values count, were refined after results on those cases had been seen, though nothing was fitted to them. In earlier blind tests against measurement, all three passed our mark on hydrogen and missed it on single donors, and r²SCAN passed it on 3d metals and missed it on single acceptors. A level in the gap is never negative, so the tally of signs says nothing here."], "members": [{"member": "SnO (P4/nmm)", "note": "None was found in r²SCAN+rVV10. None is counted, though there may be one, in HSE06. It isn't settled in DD-RSH-CAM."}, {"member": "NbO2 (I4_1/a)", "note": "It is (+3/−1) in r²SCAN. It isn't settled in HSE06 and DD-RSH-CAM. The host is probably unstable at 0 K. At a charge of +7 the larger supercell gave no usable energy for its lowest state.", "r²SCAN": 0.63}, {"member": "Cu2O (Pn-3m)", "note": "None is counted, though there may be one, in r²SCAN. It isn't settled in DD-RSH-CAM. It was also given starting structures that our other runs suggested, which other members may have lacked.", "HSE06": 1.68}, {"member": "ZnO (P6_3mc)", "note": "It is (+3/0) in DD-RSH-CAM. It was also given starting structures that our other runs suggested, which other members may have lacked.", "r²SCAN": 1.13, "HSE06": 1.22, "DD-RSH-CAM": 1.6}, {"member": "SnO2 (P4_2/mnm)", "r²SCAN": 0.22, "HSE06": 0.19, "DD-RSH-CAM": 0.55}, {"member": "Zn2SnO4 (P4_122)", "r²SCAN": 1.13, "HSE06": 0.98, "DD-RSH-CAM": 1.42}, {"member": "PbTiO3 (P4mm)", "note": "It is (+3/−1) in HSE06 and DD-RSH-CAM.", "r²SCAN": 1.56, "HSE06": 1.52, "DD-RSH-CAM": 1.96}, {"member": "WO3 (P2_1/c)", "note": "None is counted, though there may be one, in r²SCAN. It isn't settled in HSE06 and DD-RSH-CAM."}, {"member": "BaTiO3 (P4mm)", "note": "It is (+1/−1) in HSE06. It isn't settled in DD-RSH-CAM. The host is probably unstable at 0 K.", "r²SCAN": 0.98, "HSE06": 0.87}, {"member": "CeO2 (Fm-3m)", "note": "It is (+1/−1) in each method.", "r²SCAN": 0.94, "HSE06": 0.71, "DD-RSH-CAM": 1.8}, {"member": "SrTiO3 (Pm-3m)", "note": "It is (+1/−1) in each method. The host is probably unstable at 0 K.", "r²SCAN": 0.81, "HSE06": 0.69, "DD-RSH-CAM": 1.12}, {"member": "GeO2 (P4_2/mnm)", "note": "It is (+3/0) in DD-RSH-CAM.", "r²SCAN": 1.15, "HSE06": 1.1, "DD-RSH-CAM": 1.52}, {"member": "TiO2 (I4_1/amd)", "note": "It is (+5/−1) in r²SCAN. It isn't settled in HSE06 and DD-RSH-CAM.", "r²SCAN": 0.35}, {"member": "MgZnO2 (Pmc2_1)", "r²SCAN": 1.76, "HSE06": 1.74, "DD-RSH-CAM": 2.35}, {"member": "BaTiO3 (R3m)", "note": "It is (+3/0) in r²SCAN.", "r²SCAN": 1.44, "HSE06": 1.41, "DD-RSH-CAM": 1.86}, {"member": "SrBi2Ta2O9 (Cmc2_1)", "note": "It is (+3/−1) in r²SCAN. It isn't settled in HSE06 and DD-RSH-CAM.", "r²SCAN": 1.06}, {"member": "Pb2ZrTiO6 (R3m)", "note": "It is (+3/−1) in r²SCAN and HSE06. It is (+5/−1) in DD-RSH-CAM. HSE06 isn't given the part of the larger supercell's change that it has already gained.", "r²SCAN": 1.74, "HSE06": 1.73, "DD-RSH-CAM": 1.92}, {"member": "Ga2O3 (C2/m)", "note": "It is (+1/−1) in HSE06 and DD-RSH-CAM. It rests on a trapped carrier's orbital in r²SCAN. It was also given starting structures that our other runs suggested, which other members may have lacked.", "r²SCAN": 1.03, "HSE06": 0.54, "DD-RSH-CAM": 0.93}, {"member": "Nb2O5 (C2/c)", "note": "It is (+3/−1) in r²SCAN. It isn't settled in HSE06 and DD-RSH-CAM.", "r²SCAN": 0.54}, {"member": "TeO2 (P4_12_12)", "note": "It is (+1/−1) in r²SCAN and HSE06. It is (+3/−1) in DD-RSH-CAM.", "r²SCAN": 1.88, "HSE06": 1.97, "DD-RSH-CAM": 2.38}, {"member": "Ga2O3 (R-3c)", "note": "It is (+1/−1) in each method.", "r²SCAN": 1.27, "HSE06": 1.24, "DD-RSH-CAM": 1.58}, {"member": "Ta2O5 (C2/c)", "note": "It is (+3/−1) in each method.", "r²SCAN": 1.16, "HSE06": 1.0, "DD-RSH-CAM": 1.2}, {"member": "La2O3 (Ia-3)", "note": "It is (+1/−1) in each method. It was also given starting structures that our other runs suggested, which other members may have lacked.", "r²SCAN": 1.81, "HSE06": 1.73, "DD-RSH-CAM": 2.08}, {"member": "LiNbO3 (R3c)", "note": "It is (+1/−1) in each method. It was also given starting structures that our other runs suggested, which other members may have lacked.", "r²SCAN": 1.22, "HSE06": 1.13, "DD-RSH-CAM": 1.46}, {"member": "ZrO2 (P2_1/c)", "note": "It is (+1/−1) in each method.", "r²SCAN": 1.79, "HSE06": 1.73, "DD-RSH-CAM": 2.07}, {"member": "HfZrO4 (Cmmm)", "note": "It is (+3/−1) in each method.", "r²SCAN": 2.18, "HSE06": 2.12, "DD-RSH-CAM": 2.5}, {"member": "GeO2 (P3_121)", "r²SCAN": 2.36, "HSE06": 2.53, "DD-RSH-CAM": 3.96}, {"member": "La2O3 (P-3m1)", "note": "It is (+1/−1) in each method.", "r²SCAN": 2.9, "HSE06": 2.8, "DD-RSH-CAM": 3.12}, {"member": "HfZrO4 (P-1)", "note": "It is (+1/−1) in each method.", "r²SCAN": 1.96, "HSE06": 1.9, "DD-RSH-CAM": 2.26}, {"member": "LiTaO3 (R3c)", "note": "It is (+1/−1) in each method. It was also given starting structures that our other runs suggested, which other members may have lacked.", "r²SCAN": 1.5, "HSE06": 1.38, "DD-RSH-CAM": 1.71}, {"member": "LaAlO3 (R-3c)", "note": "It is (+1/−1) in HSE06 and DD-RSH-CAM.", "r²SCAN": 2.53, "HSE06": 2.64, "DD-RSH-CAM": 2.84}, {"member": "ZrO2 (Pca2_1)", "note": "It is (+1/−1) in HSE06 and DD-RSH-CAM.", "r²SCAN": 2.36, "HSE06": 2.25, "DD-RSH-CAM": 2.58}, {"member": "Sc2O3 (Ia-3)", "note": "It is (+1/−1) in each method.", "r²SCAN": 2.2, "HSE06": 2.08, "DD-RSH-CAM": 2.76}, {"member": "Dy2O3 (Ia-3)", "note": "It is (+1/−1) in each method.", "r²SCAN": 2.04, "HSE06": 2.04, "DD-RSH-CAM": 2.35}, {"member": "HfZrO4 (P2_1)", "note": "It is (+1/−1) in DD-RSH-CAM.", "r²SCAN": 2.58, "HSE06": 2.44, "DD-RSH-CAM": 2.78}, {"member": "HfO2 (P2_1/c)", "note": "It is (+1/−1) in each method.", "r²SCAN": 2.23, "HSE06": 2.17, "DD-RSH-CAM": 2.56}, {"member": "ZrO2 (P4_2/nmc)", "note": "It is (+1/−1) in each method.", "r²SCAN": 2.09, "HSE06": 2.02, "DD-RSH-CAM": 2.37}, {"member": "Y2O3 (Ia-3)", "note": "It is (+1/−1) in each method.", "r²SCAN": 2.25, "HSE06": 2.19, "DD-RSH-CAM": 2.56}, {"member": "HfO2 (Pca2_1)", "note": "It is (+1/−1) in DD-RSH-CAM.", "r²SCAN": 2.9, "HSE06": 2.78, "DD-RSH-CAM": 3.16}, {"member": "Y3Al5O12 (Ia-3d)", "r²SCAN": 2.68, "HSE06": 2.63, "DD-RSH-CAM": 3.26}, {"member": "ZrSiO4 (I4_1/amd)", "r²SCAN": 3.21, "HSE06": 3.09, "DD-RSH-CAM": 3.7}, {"member": "HfO2 (P4_2/nmc)", "note": "It is (+1/−1) in each method.", "r²SCAN": 2.8, "HSE06": 2.68, "DD-RSH-CAM": 3.07}, {"member": "YOF (R-3m)", "r²SCAN": 3.47, "HSE06": 3.31, "DD-RSH-CAM": 4.07}, {"member": "Si2ON2 (Cmc2_1)", "r²SCAN": 5.19, "HSE06": 5.2, "DD-RSH-CAM": 5.88}, {"member": "MgO (Fm-3m)", "r²SCAN": 3.96, "HSE06": 4.1, "DD-RSH-CAM": 4.84}, {"member": "HfSiO4 (I4_1/amd)", "note": "It was also given starting structures that our other runs suggested, which other members may have lacked.", "r²SCAN": 4.04, "HSE06": 3.84, "DD-RSH-CAM": 4.48}, {"member": "MgAl2O4 (Fd-3m)", "r²SCAN": 3.46, "HSE06": 3.58, "DD-RSH-CAM": 4.26}, {"member": "SiO2 (P3_221)", "r²SCAN": 5.31, "HSE06": 5.27, "DD-RSH-CAM": 6.46}, {"member": "Al2O3 (R-3c)", "note": "It was also given starting structures that our other runs suggested, which other members may have lacked.", "r²SCAN": 4.33, "HSE06": 4.29, "DD-RSH-CAM": 4.77}, {"member": "BeO (P6_3mc)", "r²SCAN": 5.74, "HSE06": 5.93, "DD-RSH-CAM": 6.63}], "agreement": {"margin": 0.05, "all methods": {"on_each_member's_sign": {"agree": 43, "disagree": 0}, "on_each_pair's_order": {"agree": 835, "disagree": 29, "too_close_to_tell": 39}}, "HSE06 against r²SCAN": {"on_each_member's_sign": {"agree": 43, "disagree": 0}, "on_each_pair's_order": {"agree": 863, "disagree": 6, "too_close_to_tell": 34}, "mean_difference": -0.0588, "mean_absolute_difference_as_percent_of_the_mean_size": 4.4, "mean_absolute_difference_in_changes_between_members_as_percent_of_their_mean_size": 8.8}, "DD-RSH-CAM against r²SCAN": {"on_each_member's_sign": {"agree": 42, "disagree": 0}, "on_each_pair's_order": {"agree": 800, "disagree": 27, "too_close_to_tell": 34}, "mean_difference": 0.439, "mean_absolute_difference_as_percent_of_the_mean_size": 18.9, "mean_absolute_difference_in_changes_between_members_as_percent_of_their_mean_size": 22.1}}}, {"quantity": "the acceptor level, at which it turns negative, in eV above the valence-band top", "methods_and_checks": ["Each member is one guest atom in a supercell at one k-point, corrected for the cell's size, and usually by a larger cell in r²SCAN, which in narrow gaps has four. With VASP its structures were searched for in PBEsol and relaxed in r²SCAN, with rVV10 where that is named. The hybrids HSE06 and DD-RSH-CAM, in our DFT code, start mainly from those and from each other's, and r²SCAN's levels are set against HSE06's band edges, so the three aren't independent. Spin–orbit coupling is left out. Where an element has several sites, members may be on different ones. A value that isn't settled is left out, and the members' own records have further doubts. On 104 measured levels r²SCAN was 14% of the gap off on average, which passed our mark. It missed on 3d metals on a site and in Ge. On 105 measured levels HSE06 was 13% of the gap off on average, which passed our mark. It missed on 3d metals on a site, on interstitials and in Ge. On 98 measured levels DD-RSH-CAM was 16% of the gap off on average, which passed our mark. It missed on 3d metals on a site, on interstitials, in Ge, on single acceptors, on interstitial hydrogen and on 3d metals. The tests of the method as it's run here weren't blind: the calculation, and our rules for which values count, were refined after results on those cases had been seen, though nothing was fitted to them. In earlier blind tests against measurement, all three passed our mark on hydrogen and missed it on single donors, and r²SCAN passed it on 3d metals and missed it on single acceptors. A level in the gap is never negative, so the tally of signs says nothing here."], "members": [{"member": "SnO (P4/nmm)", "note": "A hydrogen-like model gives it in r²SCAN+rVV10 and HSE06. It isn't settled in DD-RSH-CAM.", "r²SCAN+rVV10": 0.11, "HSE06": 0.11}, {"member": "NbO2 (I4_1/a)", "note": "It is (+3/−1) in r²SCAN. It isn't settled in HSE06 and DD-RSH-CAM. The host is probably unstable at 0 K. At a charge of +7 the larger supercell gave no usable energy for its lowest state.", "r²SCAN": 0.87}, {"member": "Cu2O (Pn-3m)", "note": "It isn't settled in DD-RSH-CAM. It was also given starting structures that our other runs suggested, which other members may have lacked.", "r²SCAN": 1.29, "HSE06": 0.56}, {"member": "ZnO (P6_3mc)", "note": "It was also given starting structures that our other runs suggested, which other members may have lacked.", "r²SCAN": 2.0, "HSE06": 1.92, "DD-RSH-CAM": 2.93}, {"member": "In2O3 (Ia-3)", "note": "None is counted, though there may be one, in each method."}, {"member": "SnO2 (P4_2/mnm)", "note": "None is counted, though there may be one, in r²SCAN and HSE06.", "DD-RSH-CAM": 4.02}, {"member": "ZnInGaO4 (R3m)", "note": "It was also given starting structures that our other runs suggested, which other members may have lacked.", "r²SCAN": 2.63, "HSE06": 2.54, "DD-RSH-CAM": 3.56}, {"member": "Zn2SnO4 (P4_122)", "r²SCAN": 2.98, "HSE06": 2.91, "DD-RSH-CAM": 3.98}, {"member": "PbTiO3 (P4mm)", "note": "It is (+3/−1) in HSE06 and DD-RSH-CAM.", "r²SCAN": 1.5, "HSE06": 1.6, "DD-RSH-CAM": 1.9}, {"member": "WO3 (P2_1/c)", "note": "None is counted, though there may be one, in r²SCAN. It isn't settled in HSE06 and DD-RSH-CAM."}, {"member": "BaTiO3 (P4mm)", "note": "It is (+1/−1) in HSE06. It isn't settled in DD-RSH-CAM. The host is probably unstable at 0 K.", "r²SCAN": 2.36, "HSE06": 2.48}, {"member": "CeO2 (Fm-3m)", "note": "It is (+1/−1) in each method.", "r²SCAN": 2.69, "HSE06": 2.92, "DD-RSH-CAM": 3.33}, {"member": "SrTiO3 (Pm-3m)", "note": "It is (+1/−1) in each method. The host is probably unstable at 0 K.", "r²SCAN": 2.53, "HSE06": 2.64, "DD-RSH-CAM": 3.15}, {"member": "GeO2 (P4_2/mnm)", "r²SCAN": 3.58, "HSE06": 3.48, "DD-RSH-CAM": 4.54}, {"member": "TiO2 (I4_1/amd)", "note": "It is (+5/−1) in r²SCAN. It isn't settled in HSE06 and DD-RSH-CAM.", "r²SCAN": 3.28}, {"member": "MgZnO2 (Pmc2_1)", "r²SCAN": 2.98, "HSE06": 2.92, "DD-RSH-CAM": 4.22}, {"member": "BaTiO3 (R3m)", "r²SCAN": 2.72, "HSE06": 2.88, "DD-RSH-CAM": 3.48}, {"member": "SrBi2Ta2O9 (Cmc2_1)", "note": "It is (+3/−1) in r²SCAN. It isn't settled in HSE06 and DD-RSH-CAM.", "r²SCAN": 2.71}, {"member": "Pb2ZrTiO6 (R3m)", "note": "It is (+3/−1) in r²SCAN and HSE06. It is (+5/−1) in DD-RSH-CAM. HSE06 isn't given the part of the larger supercell's change that it has already gained.", "r²SCAN": 2.13, "HSE06": 2.19, "DD-RSH-CAM": 2.5}, {"member": "Ga2O3 (C2/m)", "note": "It is (+1/−1) in HSE06 and DD-RSH-CAM. It isn't settled in r²SCAN. It was also given starting structures that our other runs suggested, which other members may have lacked.", "HSE06": 3.66, "DD-RSH-CAM": 4.79}, {"member": "Nb2O5 (C2/c)", "note": "It is (+3/−1) in r²SCAN. It isn't settled in HSE06 and DD-RSH-CAM.", "r²SCAN": 3.52}, {"member": "TeO2 (P4_12_12)", "note": "It is (+1/−1) in r²SCAN and HSE06. It is (+3/−1) in DD-RSH-CAM.", "r²SCAN": 2.29, "HSE06": 2.22, "DD-RSH-CAM": 2.59}, {"member": "Ga2O3 (R-3c)", "note": "It is (+1/−1) in each method.", "r²SCAN": 3.37, "HSE06": 3.4, "DD-RSH-CAM": 4.31}, {"member": "Ta2O5 (C2/c)", "note": "It is (+3/−1) in each method.", "r²SCAN": 3.58, "HSE06": 3.75, "DD-RSH-CAM": 4.44}, {"member": "La2O3 (Ia-3)", "note": "It is (+1/−1) in each method. It was also given starting structures that our other runs suggested, which other members may have lacked.", "r²SCAN": 3.12, "HSE06": 3.21, "DD-RSH-CAM": 4.14}, {"member": "LiNbO3 (R3c)", "note": "It is (+1/−1) in each method. It was also given starting structures that our other runs suggested, which other members may have lacked.", "r²SCAN": 3.81, "HSE06": 4.0, "DD-RSH-CAM": 4.74}, {"member": "ZrO2 (P2_1/c)", "note": "It is (+1/−1) in each method.", "r²SCAN": 3.42, "HSE06": 3.56, "DD-RSH-CAM": 4.26}, {"member": "HfZrO4 (Cmmm)", "note": "It is (+3/−1) in each method.", "r²SCAN": 3.11, "HSE06": 3.23, "DD-RSH-CAM": 4.03}, {"member": "GeO2 (P3_121)", "r²SCAN": 4.37, "HSE06": 4.49, "DD-RSH-CAM": 6.28}, {"member": "La2O3 (P-3m1)", "note": "It is (+1/−1) in each method.", "r²SCAN": 2.38, "HSE06": 2.43, "DD-RSH-CAM": 3.11}, {"member": "HfZrO4 (P-1)", "note": "It is (+1/−1) in each method.", "r²SCAN": 3.42, "HSE06": 3.55, "DD-RSH-CAM": 4.26}, {"member": "LiTaO3 (R3c)", "note": "It is (+1/−1) in each method. It was also given starting structures that our other runs suggested, which other members may have lacked.", "r²SCAN": 3.94, "HSE06": 4.05, "DD-RSH-CAM": 4.83}, {"member": "LaAlO3 (R-3c)", "note": "It is (+1/−1) in HSE06 and DD-RSH-CAM.", "r²SCAN": 2.79, "HSE06": 2.83, "DD-RSH-CAM": 3.57}, {"member": "ZrO2 (Pca2_1)", "note": "It is (+1/−1) in HSE06 and DD-RSH-CAM.", "r²SCAN": 3.24, "HSE06": 3.28, "DD-RSH-CAM": 3.9}, {"member": "Sc2O3 (Ia-3)", "note": "It is (+1/−1) in each method.", "r²SCAN": 3.49, "HSE06": 3.63, "DD-RSH-CAM": 4.52}, {"member": "Dy2O3 (Ia-3)", "note": "It is (+1/−1) in each method.", "r²SCAN": 3.41, "HSE06": 3.42, "DD-RSH-CAM": 4.38}, {"member": "HfZrO4 (P2_1)", "note": "It is (+1/−1) in DD-RSH-CAM.", "r²SCAN": 3.29, "HSE06": 3.31, "DD-RSH-CAM": 3.95}, {"member": "HfO2 (P2_1/c)", "note": "It is (+1/−1) in each method.", "r²SCAN": 3.45, "HSE06": 3.55, "DD-RSH-CAM": 4.28}, {"member": "ZrO2 (P4_2/nmc)", "note": "It is (+1/−1) in each method.", "r²SCAN": 3.62, "HSE06": 3.69, "DD-RSH-CAM": 4.27}, {"member": "Y2O3 (Ia-3)", "note": "It is (+1/−1) in each method.", "r²SCAN": 3.41, "HSE06": 3.46, "DD-RSH-CAM": 4.52}, {"member": "HfO2 (Pca2_1)", "note": "It is (+1/−1) in DD-RSH-CAM.", "r²SCAN": 3.29, "HSE06": 3.36, "DD-RSH-CAM": 3.97}, {"member": "Y3Al5O12 (Ia-3d)", "r²SCAN": 4.04, "HSE06": 3.94, "DD-RSH-CAM": 5.09}, {"member": "ZrSiO4 (I4_1/amd)", "r²SCAN": 4.12, "HSE06": 4.16, "DD-RSH-CAM": 5.21}, {"member": "HfO2 (P4_2/nmc)", "note": "It is (+1/−1) in each method.", "r²SCAN": 3.56, "HSE06": 3.66, "DD-RSH-CAM": 4.28}, {"member": "YOF (R-3m)", "r²SCAN": 3.38, "HSE06": 3.38, "DD-RSH-CAM": 4.55}, {"member": "Si2ON2 (Cmc2_1)", "r²SCAN": 3.25, "HSE06": 3.17, "DD-RSH-CAM": 4.23}, {"member": "MgO (Fm-3m)", "r²SCAN": 3.52, "HSE06": 3.33, "DD-RSH-CAM": 4.6}, {"member": "HfSiO4 (I4_1/amd)", "note": "It was also given starting structures that our other runs suggested, which other members may have lacked.", "r²SCAN": 4.31, "HSE06": 4.3, "DD-RSH-CAM": 5.43}, {"member": "MgAl2O4 (Fd-3m)", "r²SCAN": 4.38, "HSE06": 4.23, "DD-RSH-CAM": 5.61}, {"member": "SiO2 (P3_221)", "r²SCAN": 5.18, "HSE06": 5.15, "DD-RSH-CAM": 7.29}, {"member": "Al2O3 (R-3c)", "note": "It was also given starting structures that our other runs suggested, which other members may have lacked.", "r²SCAN": 4.83, "HSE06": 4.62, "DD-RSH-CAM": 5.87}, {"member": "BeO (P6_3mc)", "r²SCAN": 4.82, "HSE06": 4.63, "DD-RSH-CAM": 6.04}], "agreement": {"margin": 0.05, "all methods": {"on_each_member's_sign": {"agree": 45, "disagree": 0}, "on_each_pair's_order": {"agree": 808, "disagree": 66, "too_close_to_tell": 70}}, "HSE06 against r²SCAN": {"on_each_member's_sign": {"agree": 43, "disagree": 0}, "on_each_pair's_order": {"agree": 830, "disagree": 16, "too_close_to_tell": 57}, "mean_difference": 0.0105, "mean_absolute_difference_as_percent_of_the_mean_size": 3.4, "mean_absolute_difference_in_changes_between_members_as_percent_of_their_mean_size": 16.5}, "DD-RSH-CAM against r²SCAN": {"on_each_member's_sign": {"agree": 41, "disagree": 0}, "on_each_pair's_order": {"agree": 719, "disagree": 33, "too_close_to_tell": 68}, "mean_difference": 0.932, "mean_absolute_difference_as_percent_of_the_mean_size": 27.7, "mean_absolute_difference_in_changes_between_members_as_percent_of_their_mean_size": 39.4}}}, {"quantity": "formation energy from the elements at 0 K, with the Fermi level in mid-gap, in eV", "methods_and_checks": ["The guest comes from its element at 0 K, and any atom that it replaces returns to its own, so no compound limits their chemical potentials. The Fermi level is in the middle of HSE06's gap, and each method has its own lowest charge there. The elements have r²SCAN's structures and magnetic orders in each method, but for weak moments and moves worth under 0.05 eV, and any change that r²SCAN found in a larger supercell is added in each. Unless it's noted otherwise, the r²SCAN and rev-vdW-DF2 values are VASP's, shifted by our DFT code's difference from it on single points in r²SCAN. The HSE06 value comes from the same code and supercells as its levels, with no dispersion forces. The rev-vdW-DF2 value comes from single points in VASP on r²SCAN's structures and spins, at each charge within 0.5 eV of the lowest in r²SCAN. HSE06's and rev-vdW-DF2's formation energies haven't been checked against measurements."], "members": [{"member": "SnO (P4/nmm)", "r²SCAN+rVV10": 5.36, "HSE06": 4.98, "rev-vdW-DF2": 5.43}, {"member": "NbO2 (I4_1/a)", "note": "The charge in mid-gap is +3 in r²SCAN, −1 in rev-vdW-DF2. The host is probably unstable at 0 K. At a charge of +7 the larger supercell gave no usable energy for its lowest state.", "r²SCAN": 6.96, "rev-vdW-DF2": 6.45}, {"member": "Cu2O (Pn-3m)", "note": "The charge in mid-gap is 0 in r²SCAN, −1 in HSE06, 0 in rev-vdW-DF2. It was also given starting structures that our other runs suggested, which other members may have lacked.", "r²SCAN": 3.13, "HSE06": 3.25, "rev-vdW-DF2": 3.12}, {"member": "ZnO (P6_3mc)", "note": "The charge in mid-gap is +1 in r²SCAN, +3 in HSE06, +3 in rev-vdW-DF2. It was also given starting structures that our other runs suggested, which other members may have lacked.", "r²SCAN": 5.4, "HSE06": 5.74, "rev-vdW-DF2": 5.31}, {"member": "In2O3 (Ia-3)", "note": "The shift of VASP's values is 0.33 eV downwards.", "r²SCAN": 3.15, "HSE06": 2.74, "rev-vdW-DF2": 2.96}, {"member": "SnO2 (P4_2/mnm)", "note": "The shift of VASP's values is 0.39 eV downwards.", "r²SCAN": 3.4, "HSE06": 3.16, "rev-vdW-DF2": 3.02}, {"member": "ZnInGaO4 (R3m)", "note": "The shift of VASP's values is 0.41 eV downwards. It was also given starting structures that our other runs suggested, which other members may have lacked.", "r²SCAN": 3.52, "HSE06": 3.32, "rev-vdW-DF2": 3.33}, {"member": "Zn2SnO4 (P4_122)", "note": "The charge in mid-gap is +3 in r²SCAN, +5 in HSE06, +3 in rev-vdW-DF2. The shift of VASP's values is 0.30 eV downwards.", "r²SCAN": 4.74, "HSE06": 4.52, "rev-vdW-DF2": 4.47}, {"member": "PbTiO3 (P4mm)", "note": "The charge in mid-gap is −1 in r²SCAN, +3 in HSE06, −1 in rev-vdW-DF2.", "r²SCAN": 6.41, "HSE06": 6.15, "rev-vdW-DF2": 6.19}, {"member": "WO3 (P2_1/c)", "r²SCAN": -1.22, "rev-vdW-DF2": -1.31}, {"member": "BaTiO3 (P4mm)", "note": "The shift of VASP's values is 0.47 eV downwards. The host is probably unstable at 0 K.", "r²SCAN": 6.38, "HSE06": 5.94, "rev-vdW-DF2": 6.4}, {"member": "CeO2 (Fm-3m)", "note": "The shift of VASP's values is 0.29 eV downwards.", "r²SCAN": 4.28, "HSE06": 2.85, "rev-vdW-DF2": 4.97}, {"member": "SrTiO3 (Pm-3m)", "note": "The shift of VASP's values is 0.42 eV downwards. The host is probably unstable at 0 K.", "r²SCAN": 5.3, "HSE06": 4.68, "rev-vdW-DF2": 5.3}, {"member": "GeO2 (P4_2/mnm)", "note": "The charge in mid-gap is +3 in r²SCAN, +5 in HSE06, +5 in rev-vdW-DF2. The shift of VASP's values is 0.48 eV downwards.", "r²SCAN": 7.03, "HSE06": 6.69, "rev-vdW-DF2": 6.61}, {"member": "TiO2 (I4_1/amd)", "note": "The charge in mid-gap is +7 in r²SCAN, +5 in rev-vdW-DF2. The shift of VASP's values is 0.64 eV downwards.", "r²SCAN": -0.06, "rev-vdW-DF2": 0.35}, {"member": "MgZnO2 (Pmc2_1)", "r²SCAN": 6.39, "rev-vdW-DF2": 6.43}, {"member": "BaTiO3 (R3m)", "note": "The shift of VASP's values is 0.46 eV downwards.", "r²SCAN": 6.77, "HSE06": 6.6, "rev-vdW-DF2": 6.81}, {"member": "SrBi2Ta2O9 (Cmc2_1)", "note": "The shift of VASP's values is 0.39 eV downwards.", "r²SCAN": 0.2, "HSE06": -0.31, "rev-vdW-DF2": 0.78}, {"member": "Pb2ZrTiO6 (R3m)", "note": "The shift of VASP's values is 0.28 eV downwards. HSE06 isn't given the part of the larger supercell's change that it has already gained.", "r²SCAN": 5.79, "HSE06": 5.47, "rev-vdW-DF2": 5.98}, {"member": "Ga2O3 (C2/m)", "note": "The charge in mid-gap is +1 in r²SCAN, +5 in HSE06, +5 in rev-vdW-DF2. It was also given starting structures that our other runs suggested, which other members may have lacked.", "r²SCAN": 5.94, "HSE06": 5.52, "rev-vdW-DF2": 5.73}, {"member": "Nb2O5 (C2/c)", "note": "The charge in mid-gap is +7 in r²SCAN, +5 in rev-vdW-DF2.", "r²SCAN": 0.71, "rev-vdW-DF2": 1.23}, {"member": "Ga2O3 (R-3c)", "note": "The shift of VASP's values is 0.36 eV downwards.", "r²SCAN": 6.11, "HSE06": 5.84, "rev-vdW-DF2": 5.83}, {"member": "Ta2O5 (C2/c)", "note": "The shift of VASP's values is 0.30 eV downwards.", "r²SCAN": 3.34, "HSE06": 2.73, "rev-vdW-DF2": 3.48}, {"member": "La2O3 (Ia-3)", "note": "It was also given starting structures that our other runs suggested, which other members may have lacked.", "r²SCAN": 5.61, "HSE06": 5.38, "rev-vdW-DF2": 5.68}, {"member": "ZrO2 (P2_1/c)", "note": "The charge in mid-gap is +3 in r²SCAN, +3 in HSE06, +1 in rev-vdW-DF2.", "r²SCAN": 7.69, "HSE06": 7.35, "rev-vdW-DF2": 7.56}, {"member": "HfZrO4 (Cmmm)", "note": "The charge in mid-gap is +3 in r²SCAN, +5 in HSE06, +3 in rev-vdW-DF2. The shift of VASP's values is 0.22 eV downwards.", "r²SCAN": 7.38, "HSE06": 7.06, "rev-vdW-DF2": 7.3}, {"member": "GeO2 (P3_121)", "r²SCAN": 4.6, "HSE06": 4.76, "rev-vdW-DF2": 3.81}, {"member": "La2O3 (P-3m1)", "r²SCAN": 6.21, "rev-vdW-DF2": 6.07}, {"member": "HfZrO4 (P-1)", "note": "The charge in mid-gap is +2 in r²SCAN, +3 in HSE06, +1 in rev-vdW-DF2.", "r²SCAN": 8.18, "HSE06": 7.84, "rev-vdW-DF2": 7.92}, {"member": "LaAlO3 (R-3c)", "r²SCAN": 10.66, "HSE06": 10.34, "rev-vdW-DF2": 10.5}, {"member": "ZrO2 (Pca2_1)", "r²SCAN": 8.69, "HSE06": 8.44, "rev-vdW-DF2": 8.41}, {"member": "Sc2O3 (Ia-3)", "note": "The shift of VASP's values is 0.21 eV downwards.", "r²SCAN": 8.27, "HSE06": 8.07, "rev-vdW-DF2": 8.09}, {"member": "Dy2O3 (Ia-3)", "note": "The shift of VASP's values is 0.35 eV downwards.", "r²SCAN": 6.99, "rev-vdW-DF2": 6.92}, {"member": "HfZrO4 (P2_1)", "r²SCAN": 9.03, "HSE06": 8.82, "rev-vdW-DF2": 8.74}, {"member": "HfO2 (P2_1/c)", "r²SCAN": 8.7, "HSE06": 8.49, "rev-vdW-DF2": 8.37}, {"member": "ZrO2 (P4_2/nmc)", "note": "The charge in mid-gap is +7 in r²SCAN, +7 in HSE06, +5 in rev-vdW-DF2. The shift of VASP's values is 0.42 eV downwards.", "r²SCAN": 6.42, "HSE06": 5.63, "rev-vdW-DF2": 7.07}, {"member": "Y2O3 (Ia-3)", "r²SCAN": 7.31, "HSE06": 7.07, "rev-vdW-DF2": 7.22}, {"member": "HfO2 (Pca2_1)", "r²SCAN": 9.46, "HSE06": 9.27, "rev-vdW-DF2": 9.26}, {"member": "Y3Al5O12 (Ia-3d)", "r²SCAN": 9.6, "HSE06": 9.31, "rev-vdW-DF2": 9.4}, {"member": "ZrSiO4 (I4_1/amd)", "r²SCAN": 9.65, "HSE06": 9.34, "rev-vdW-DF2": 9.44}, {"member": "HfO2 (P4_2/nmc)", "note": "The charge in mid-gap is +5 in r²SCAN, +7 in HSE06, +5 in rev-vdW-DF2. The shift of VASP's values is 0.23 eV downwards.", "r²SCAN": 8.41, "HSE06": 7.46, "rev-vdW-DF2": 8.35}, {"member": "YOF (R-3m)", "note": "The charge in mid-gap is 0 in r²SCAN, +1 in HSE06, −1 in rev-vdW-DF2.", "r²SCAN": 9.54, "HSE06": 9.35, "rev-vdW-DF2": 9.46}, {"member": "Si2ON2 (Cmc2_1)", "r²SCAN": 7.28, "HSE06": 7.19, "rev-vdW-DF2": 6.87}, {"member": "MgO (Fm-3m)", "r²SCAN": 11.46, "HSE06": 11.23, "rev-vdW-DF2": 11.48}, {"member": "HfSiO4 (I4_1/amd)", "note": "It was also given starting structures that our other runs suggested, which other members may have lacked.", "r²SCAN": 9.97, "HSE06": 9.88, "rev-vdW-DF2": 10.0}, {"member": "SiO2 (P3_221)", "r²SCAN": 7.15, "HSE06": 7.17, "rev-vdW-DF2": 6.87}, {"member": "Al2O3 (R-3c)", "note": "It was also given starting structures that our other runs suggested, which other members may have lacked.", "r²SCAN": 12.64, "HSE06": 12.33, "rev-vdW-DF2": 12.63}, {"member": "BeO (P6_3mc)", "note": "The charge in mid-gap is 0 in r²SCAN, −1 in HSE06, −1 in rev-vdW-DF2.", "r²SCAN": 12.81, "HSE06": 12.31, "rev-vdW-DF2": 12.68}], "agreement": {"margin": 0.1, "all methods": {"on_each_member's_sign": {"agree": 46, "disagree": 1, "too_close_to_tell": 1}, "on_each_pair's_order": {"agree": 1048, "disagree": 33, "too_close_to_tell": 40}}, "r²SCAN against rev-vdW-DF2": {"on_each_member's_sign": {"agree": 46, "disagree": 0, "too_close_to_tell": 1}, "on_each_pair's_order": {"agree": 1031, "disagree": 13, "too_close_to_tell": 37}, "mean_difference": 0.0817, "mean_absolute_difference_as_percent_of_the_mean_size": 3.5, "mean_absolute_difference_in_changes_between_members_as_percent_of_their_mean_size": 9.0}, "HSE06 against rev-vdW-DF2": {"on_each_member's_sign": {"agree": 40, "disagree": 1}, "on_each_pair's_order": {"agree": 764, "disagree": 28, "too_close_to_tell": 28}, "mean_difference": -0.216, "mean_absolute_difference_as_percent_of_the_mean_size": 5.0, "mean_absolute_difference_in_changes_between_members_as_percent_of_their_mean_size": 16.6}}}]}